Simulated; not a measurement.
{"material": "Mo₀.₅W₀.₅S₂ on ZrS₂", "family": "stacked monolayers of transition-metal dichalcogenides", "design": {"first": "ZrS2", "second": "Mo0.5W0.5S2"}, "what": "The band offsets of one monolayer on another. The barrier for an electron is the second sheet's conduction edge less the first's, and for a hole the first's valence edge less the second's. Where a sheet's two faces are of different elements, the one named last faces the other sheet. A polar sheet's free structure may be given either way up. No sheet's stability was tested. Structures are Cartesian, in Å.", "method": "Each free sheet is relaxed in r²SCAN+rVV10 within its structure type, after a rough relaxation in PBEsol. Its band edges against the vacuum are HSE06's, with r²SCAN's shift by spin–orbit coupling. A slightly strained common cell, relaxed in r²SCAN+rVV10, adds the dipole that joining makes. It stands for a twisted or incommensurate stack, on which the spacing and binding depend. The sheets' mixing of states and screening of each other are left out, as are excitons, and an alloy is one ordered cell. All is in VASP, without spin polarisation.", "check_against_measurements": {"summary": "Five measured barriers for electrons, all between dichalcogenides of Mo, W or Pt, were missed by 0.07 eV on average, and the difference between two that share a sheet by 0.13 eV, against 0.29 for predicting no change. Three are differences of excitons' energies that neglect their binding, so are probably too small (Baranowski 2017, Catanzaro 2023, Zhao 2024), one is converted from a valence offset (Li 2021, with Goryca 2019's gaps), and the only one from tunnelling spectra was missed by 0.26 eV (Zhang 2025). No polar sheet, no sheet of Zr, Hf or Pd, and no gap or binding energy was checked.", "properties": {"barrier for electrons": {"bar": "missed, with only five measured junctions and four independent changes, where it asks for six of each (their error in a change was 0.13 eV, against 0.29 for predicting none)", "least_change_taken_as_resolved": "0.3 eV"}}, "failed": {"barrier for holes": "an error in a change of 1.12 eV, against a bar of 0.35 and 1.07 for predicting no change, mostly through three doubtful measurements among nine"}}, "first": {"name": "ZrS2", "formula": "ZrS2", "structure_type": "octahedra, like CdI₂", "edges_against_the_facing_vacuum_eV": {"r2SCAN": {"valence": -6.782, "conduction": -5.244}, "HSE06": {"valence": -7.099, "conduction": -5.074}, "HSE06_with_spin_orbit_shift": {"valence": -7.056, "conduction": -5.076}}, "edges_in_this_cell's_zone": ["Γ", "M"], "gap_eV": 1.981, "least_direct_gap_eV": 2.562, "vacuum_rise_from_far_to_facing_side_eV": -0.0, "before_relaxing": {"symbols": ["S", "Zr", "S"], "cell": [[3.6751, 0.0, 0.0], [-1.83755, 3.18273, 0.0], [0.0, 0.0, 16.900193]], "positions": [[-0.0, 2.12182, 7.0], [0.0, 0.0, 8.450097], [1.83755, 1.06091, 9.900193]]}, "relaxed": {"symbols": ["S", "Zr", "S"], "cell": [[3.678316, 0.0, 0.0], [-1.839158, 3.185515, 0.0], [0.0, 0.0, 16.88292]], "positions": [[-0.0, 2.123677, 7.0], [-0.0, 0.0, 8.44146], [1.839158, 1.061838, 9.88292]]}}, "second": {"name": "Mo0.5W0.5S2", "formula": "MoWS4", "structure_type": "trigonal prisms, with the metals ordered in a 2×2 cell", "edges_against_the_facing_vacuum_eV": {"r2SCAN": {"valence": -6.015, "conduction": -4.175}, "HSE06": {"valence": -6.237, "conduction": -4.026}, "HSE06_with_spin_orbit_shift": {"valence": -6.098, "conduction": -4.047}}, "edges_in_this_cell's_zone": ["K", "K"], "gap_eV": 2.051, "least_direct_gap_eV": 2.051, "vacuum_rise_from_far_to_facing_side_eV": 0.0, "before_relaxing": {"symbols": ["S", "Mo", "S", "S", "Mo", "S", "S", "W", "S", "S", "W", "S"], "cell": [[6.3142, 0.0, 0.0], [-3.1571, 5.468258, 0.0], [0.0, 0.0, 17.153204]], "positions": [[-0.0, 1.822753, 7.0], [0.0, 0.0, 8.576602], [-0.0, 1.822753, 10.153204], [-1.57855, 4.556881, 7.0], [-1.57855, 2.734129, 8.576602], [-1.57855, 4.556881, 10.153204], [3.1571, 1.822753, 7.0], [3.1571, 0.0, 8.576602], [3.1571, 1.822753, 10.153204], [1.57855, 4.556881, 7.0], [1.57855, 2.734129, 8.576602], [1.57855, 4.556881, 10.153204]]}, "relaxed": {"symbols": ["S", "Mo", "S", "S", "Mo", "S", "S", "W", "S", "S", "W", "S"], "cell": [[6.349885, 0.000298, 0.0], [-3.174685, 5.498715, 0.0], [0.0, 0.0, 17.119215]], "positions": [[0.002468, 1.83433, 7.0], [0.004849, 0.0028, 8.559608], [0.002468, 1.83433, 10.119215], [-1.584874, 4.583688, 7.0], [-1.582493, 2.752157, 8.559608], [-1.584874, 4.583688, 10.119215], [3.172849, 1.831845, 7.001734], [-0.004997, 5.49583, 8.559608], [3.172849, 1.831845, 10.117481], [1.585507, 4.581203, 7.001734], [1.582345, 2.746472, 8.559608], [1.585507, 4.581203, 10.117481]]}}, "alignment": "type II, with electrons in ZrS₂ and holes in Mo₀.₅W₀.₅S₂, 1.09 eV apart", "barriers_from_first_into_second_eV": {"electron": 0.96, "hole": -0.89}, "stack": {"principal_strains": [[-0.021, -0.021], [0.0224, 0.0224]], "spacing_A": 3.312, "rigid_binding_meV_per_A2": 15.82, "rise_of_second_sheet_by_the_dipole_eV": -0.069, "before_relaxing": {"symbols": ["S", "Zr", "S", "S", "Zr", "S", "S", "Zr", "S", "S", "Zr", "S", "S", "Zr", "S", "S", "Zr", "S", "S", "Zr", "S", "S", "Zr", "S", "S", "Zr", "S", "S", "Zr", "S", "S", "Zr", "S", "S", "Zr", "S", "S", "Zr", "S", "S", "Mo", "S", "S", "Mo", "S", "S", "W", "S", "S", "W", "S", "S", "Mo", "S", "S", "Mo", "S", "S", "W", "S", "S", "W", "S", "S", "Mo", "S", "S", "Mo", "S", "S", "W", "S", "S", "W", "S", "S", "Mo", "S", "S", "Mo", "S", "S", "W", "S", "S", "W", "S"], "cell": [[12.984111, 0.0, 0.0], [-6.491551, 11.244279, 0.0], [0.0, 0.0, 23.404135]], "positions": [[-1.497765, 8.93776, 7.0], [-2.995868, 10.379334, 8.44146], [-3.495347, 8.36113, 9.88292], [1.997918, 8.072815, 7.0], [0.499816, 9.51439, 8.44146], [0.000336, 7.496186, 9.88292], [5.493601, 7.207871, 7.0], [3.995499, 8.649445, 8.44146], [3.496019, 6.631241, 9.88292], [8.989285, 6.342926, 7.0], [7.491182, 7.784501, 8.44146], [6.991703, 5.766297, 9.88292], [-0.499143, 5.477982, 7.0], [-1.997245, 6.919556, 8.44146], [-2.496725, 4.901352, 9.88292], [2.99654, 4.613037, 7.0], [1.498438, 6.054612, 8.44146], [0.998959, 4.036408, 9.88292], [6.492224, 3.748093, 7.0], [4.994122, 5.189667, 8.44146], [4.494642, 3.171463, 9.88292], [9.987907, 2.883148, 7.0], [8.489805, 4.324723, 8.44146], [7.990325, 2.306519, 9.88292], [0.49948, 2.018204, 7.0], [-0.998623, 3.459778, 8.44146], [11.486009, 1.441574, 9.88292], [3.995163, 1.153259, 7.0], [2.497061, 2.594834, 8.44146], [1.997581, 0.57663, 9.88292], [7.490846, 0.288315, 7.0], [5.992744, 1.729889, 8.44146], [-0.998286, 10.955964, 9.88292], [4.494979, 10.667649, 7.0], [9.488427, 0.864945, 8.44146], [2.497397, 10.091019, 9.88292], [-4.993449, 9.802704, 7.0], [0.0, 0.0, 8.44146], [5.99308, 9.226075, 9.88292], [3.55376, 3.916687, 16.404135], [3.551322, 5.789277, 14.844527], [3.55376, 3.916687, 13.28492], [5.176648, 1.105617, 16.404135], [5.17421, 2.978208, 14.844527], [5.176648, 1.105617, 13.28492], [0.312396, 3.91938, 16.402401], [3.5614, 0.173102, 14.844527], [0.312396, 3.91938, 13.286654], [1.935283, 1.108309, 16.402401], [1.938513, 2.984172, 14.844527], [1.935283, 1.108309, 13.286654], [0.307985, 9.538826, 16.404135], [0.305547, 11.411416, 14.844527], [0.307985, 9.538826, 13.28492], [1.930872, 6.727756, 16.404135], [1.928434, 8.600347, 14.844527], [1.930872, 6.727756, 13.28492], [-2.933379, 9.541519, 16.402401], [0.315624, 5.795241, 14.844527], [-2.933379, 9.541519, 13.286654], [-1.310492, 6.730449, 16.402401], [-1.307263, 8.606311, 14.844527], [-1.310492, 6.730449, 13.286654], [10.045816, 3.916687, 16.404135], [10.043378, 5.789277, 14.844527], [10.045816, 3.916687, 13.28492], [11.668703, 1.105617, 16.404135], [11.666265, 2.978208, 14.844527], [11.668703, 1.105617, 13.28492], [6.804452, 3.91938, 16.402401], [10.053455, 0.173102, 14.844527], [6.804452, 3.91938, 13.286654], [8.427339, 1.108309, 16.402401], [8.430568, 2.984172, 14.844527], [8.427339, 1.108309, 13.286654], [6.80004, 9.538826, 16.404135], [6.797602, 11.411416, 14.844527], [6.80004, 9.538826, 13.28492], [8.422927, 6.727756, 16.404135], [8.420489, 8.600347, 14.844527], [8.422927, 6.727756, 13.28492], [3.558676, 9.541519, 16.402401], [6.80768, 5.795241, 14.844527], [3.558676, 9.541519, 13.286654], [5.181563, 6.730449, 16.402401], [5.184793, 8.606311, 14.844527], [5.181563, 6.730449, 13.286654]]}, "relaxed": {"symbols": ["S", "Zr", "S", "S", "Zr", "S", "S", "Zr", "S", "S", "Zr", "S", "S", "Zr", "S", "S", "Zr", "S", "S", "Zr", "S", "S", "Zr", "S", "S", "Zr", "S", "S", "Zr", "S", "S", "Zr", "S", "S", "Zr", "S", "S", "Zr", "S", "S", "Mo", "S", "S", "Mo", "S", "S", "W", "S", "S", "W", "S", "S", "Mo", "S", "S", "Mo", "S", "S", "W", "S", "S", "W", "S", "S", "Mo", "S", "S", "Mo", "S", "S", "W", "S", "S", "W", "S", "S", "Mo", "S", "S", "Mo", "S", "S", "W", "S", "S", "W", "S"], "cell": [[12.984111, 0.0, 0.0], [-6.491551, 11.244279, 0.0], [0.0, 0.0, 23.340453]], "positions": [[-1.497854, 8.936161, 7.001154], [-2.996255, 10.378007, 8.477193], [-3.496863, 8.358163, 9.954483], [1.996491, 8.073102, 7.001167], [0.499728, 9.514928, 8.477368], [0.001662, 7.496736, 9.955577], [5.493748, 7.206664, 7.001461], [3.994532, 8.650097, 8.4776], [3.498739, 6.631385, 9.955255], [8.988138, 6.344487, 7.001226], [7.490431, 7.783721, 8.478293], [6.989313, 5.765568, 9.957896], [-0.49804, 5.479377, 7.001168], [-1.998125, 6.91935, 8.477749], [-2.495197, 4.902716, 9.952272], [2.996515, 4.61192, 7.001132], [1.499127, 6.054457, 8.477531], [1.003793, 4.037491, 9.947941], [6.492476, 3.748438, 7.0], [4.994055, 5.189714, 8.4784], [4.498696, 3.168186, 9.953971], [9.986697, 2.883874, 7.001312], [8.489504, 4.32501, 8.478152], [7.99015, 2.311318, 9.954244], [0.499784, 2.016694, 7.000837], [-0.997774, 3.460092, 8.477253], [11.486152, 1.444802, 9.944845], [3.996063, 1.15367, 7.001146], [2.498051, 2.594544, 8.47734], [1.997157, 0.571048, 9.945824], [7.492099, 0.288119, 7.000919], [5.992605, 1.729679, 8.477641], [-1.000469, 10.955141, 9.954733], [4.495254, 10.667926, 7.000986], [9.487752, 0.865618, 8.477337], [2.493455, 10.092866, 9.953377], [-4.995388, 9.80199, 7.00105], [-0.000207, -0.000431, 8.477737], [5.987421, 9.225662, 9.950301], [3.552103, 3.916248, 16.336997], [3.549794, 5.790264, 14.798983], [3.548293, 3.920548, 13.261834], [5.174757, 1.105208, 16.337075], [5.172032, 2.978725, 14.798592], [5.17476, 1.107157, 13.26044], [0.314607, 3.92186, 16.336528], [3.564149, 0.174517, 14.800305], [0.308513, 3.919129, 13.271687], [1.937655, 1.109163, 16.336323], [1.938769, 2.987423, 14.802443], [1.937274, 1.114057, 13.273341], [0.306035, 9.537293, 16.335724], [6.795349, 0.166073, 14.798686], [0.306383, 9.539226, 13.258521], [1.928505, 6.727423, 16.33687], [1.927102, 8.599583, 14.79821], [1.928543, 6.725788, 13.2597], [-2.929814, 9.542931, 16.334175], [0.316384, 5.796243, 14.799351], [-2.930887, 9.545671, 13.264155], [-1.309076, 6.731228, 16.333367], [-1.30589, 8.607304, 14.797121], [-1.3104, 6.730029, 13.262915], [10.042768, 3.91522, 16.337303], [-2.94243, 5.787762, 14.799259], [10.04177, 3.912595, 13.263926], [11.666039, 1.104217, 16.340453], [-1.320631, 2.976758, 14.803369], [11.669717, 1.101079, 13.272083], [6.806882, 3.921034, 16.332781], [10.054905, 0.171527, 14.801139], [6.804442, 3.919656, 13.259622], [8.428375, 1.108358, 16.333966], [8.430087, 2.983657, 14.798718], [8.430667, 1.106205, 13.264634], [6.798735, 9.53666, 16.338073], [0.305001, 0.16641, 14.80449], [6.803022, 9.540656, 13.266375], [8.420809, 6.726611, 16.336205], [-4.562751, 8.599411, 14.799679], [8.423391, 6.724955, 13.258223], [3.561445, 9.542255, 16.334637], [6.810093, 5.795162, 14.797288], [3.563985, 9.540758, 13.265391], [5.183656, 6.730748, 16.332809], [5.187555, 8.606843, 14.799518], [5.186603, 6.733136, 13.261203]]}}, "run_times": ["r²SCAN+rVV10 relaxation of a free sheet in VASP, on 9×9 k-points (3 atoms): 298 s on 16 vCPUs (Intel Xeon).", "r²SCAN and HSE06 bands of a free sheet in VASP, on 12×12 k-points (3 atoms): 104 s on 16 vCPUs (Intel Xeon).", "r²SCAN bands of a free sheet with spin–orbit coupling in VASP, on 24×24 k-points (3 atoms): 201 s on 16 vCPUs (AMD EPYC).", "r²SCAN+rVV10 relaxation of a free sheet in VASP, on 5×5 k-points (12 atoms): 887 s on 16 vCPUs (AMD EPYC).", "r²SCAN and HSE06 bands of a free sheet in VASP, on 6×6 k-points (12 atoms): 373 s on 60 vCPUs (Intel Xeon).", "r²SCAN bands of a free sheet with spin–orbit coupling in VASP, on 6×6 k-points (12 atoms): 262 s on 60 vCPUs (Intel Xeon).", "r²SCAN+rVV10 search for the stack's spacing in VASP, on 2×2 k-points (87 atoms): 4,803 s on 60 vCPUs (Intel Xeon).", "r²SCAN+rVV10 relaxation of the stack in VASP, on 2×2 k-points (87 atoms): 3,330 s on 60 vCPUs (Intel Xeon).", "r²SCAN+rVV10 energy and dipole of the stack in VASP, on 2×2 k-points (87 atoms): 1,410 s on 60 vCPUs (Intel Xeon).", "r²SCAN+rVV10 energy and dipole of the stack's lower sheet in VASP, on 2×2 k-points (39 atoms): 464 s on 60 vCPUs (Intel Xeon).", "r²SCAN+rVV10 energy and dipole of the stack's upper sheet in VASP, on 2×2 k-points (48 atoms): 1,246 s on 60 vCPUs (AMD EPYC)."]}